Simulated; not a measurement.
{"formula": "NaCd(BF4)F2", "space_group": "C2", "property": "orbital make-up of the electronic states", "method": {"name": "r²SCAN, with Löwdin's projections of the states", "program": "our DFT code", "known_error": "In our tests on 61 crystals, our DFT code and VASP agreed within 0.05 eV on a centre and 1 point on a share nine times in ten, but another choice of orbitals often changes a share by 10 to 60% of itself, and typically moves a centre by 0.1 eV, or by 0.3 for an early metal's d and 0.7 for a metal's p."}, "notes": ["Our DFT code projects the states on free atoms' orbitals, made orthogonal by Löwdin's method, and our own script averages over energy, so counts and shares are approximate.", "A shell's centre is the mean energy of the middle 80% of its filled states, over all its element's atoms, and its marks are the means around their 10% and 90% points. Its count includes its share of the bonds, so a formally empty shell has one too.", "What a shell has below the lowest energy that is counted, as in the 2s bands of N, O and F, is left out, so its count can be short.", "In our tests against measurement (in arXiv:1505.05245 and arXiv:2007.11150), r²SCAN put the d states of Zn and Cd 1.6 to 3.2 eV too high.", "Energies are from the valence-band top, and states are counted down to −12 eV, or −17 for Cd 4d. A shell may have gaps between its marks, so its centre is a mean and needn't be a level. Weight in a distant band can pull a mark far out, and the centre too.", "The shares of the highest filled and the lowest empty state are means over any states that are degenerate with them. Those within 0.3 eV can differ, since a flatter band nearby can outweigh that state.", "The remaining notes are on the crystal's structure and ground state.", "The gap of a halide in r²SCAN is typically 25 to 35% too narrow, by our tests."], "caution": "Some of these results are doubtful; see the notes after them.", "structure": {"cell": {"a": 4.057, "b": 13.779, "c": 4.162, "beta": 91.54}, "sites": [["Na", "2a", 0, 0, 0], ["Cd", "2b", 0, 0.3584, 0.5], ["B", "2b", 0, 0.6639, 0.5], ["F", "2a", 0, 0.4102, 0], ["F", "2b", 0, 0.9225, 0.5], ["F", "4c", 0.1909, 0.6064, 0.7043], ["F", "4c", 0.2032, 0.7251, 0.3158]], "relaxed_in": "r²SCAN", "starting_structure": "a calculated one from the Alexandria database"}, "values": {"filled_shells": {"Cd 4d": {"electrons_per_atom": 10.0, "centre_eV": -4.98, "lower_mark_eV": -5.8, "upper_mark_eV": -2.7}, "B 2p": {"electrons_per_atom": 0.8, "centre_eV": -5.35, "lower_mark_eV": -6.0, "upper_mark_eV": -3.9}, "F 2p": {"electrons_per_atom": 5.6, "centre_eV": -2.53, "lower_mark_eV": -5.8, "upper_mark_eV": -1.0}}, "shares_within_0.3_eV_of_the_valence_band_top_percent": {"F 2p": 81, "Cd 4d": 18, "the rest": 1}, "shares_within_0.3_eV_of_the_conduction_band_bottom_percent": {"F 2p": 6, "B 2p": 1, "the rest": 93}, "shares_of_the_highest_filled_state_percent": {"F 2p": 81, "Cd 4d": 19}, "shares_of_the_lowest_empty_state_percent": {"F 2p": 4, "the rest": 95}}, "ground_state": {"method": "r²SCAN", "program": "our DFT code", "energy_above_hull_meV_per_atom": 66, "magnetic_order": "none"}, "notes_on_the_results": {"notes": ["The rest of the states lies in shells that aren't named, such as most elements' outer s, or in no orbital, as between the atoms. At the conduction-band bottom it is so large that the named shells are a poor description. Most metals' empty p shells aren't projected on, so their neighbours' counts and shares take in part of that weight."]}, "run_times": {"this_property": ["Our DFT code, r²SCAN single point with density of states (9 atoms, 294 k-points, 2,548-point k-mesh for the density of states): 35 s on 16 vCPUs (Intel Xeon)."]}}